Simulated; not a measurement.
{"material": "amorphous SiO₂/largely crystalline HfO₂ with an oxide layer of 75% Sn and 25% Mo", "family": "dipole layers between amorphous silica and largely crystalline hafnia", "design": {"dopant": "Sn", "codopant": "Mo", "share": 25}, "added_cations_1e14_per_cm2": {"Mo": 1.81, "Sn": 5.44}, "method": "Learned potentials made this structure. NEP89 quenched the two films, and PET-MAD relaxed them, and then, with every mass set to 25 u, melted the middle of the stack at 5000 K, held it at 3200 K for 4.5 ps, cooled it to 1400 K in 9 ps and then to 100 K, and relaxed it. r²SCAN at 500 eV (PAW, Γ point, dipole correction) then relaxed it for up to 12 steps, towards 0.12 eV/Å. Atoms tagged 0 stayed where the potentials put them, and those tagged 2 moved as one body. The undoped stacks' and crystalline oxides' values were calculated beforehand in the DFT code, with the same PAW files. A threshold shift is the vacuum step of a blank, which is the same stack with a layer of HfO₂, less this stack's.", "check_against_measurements": "This method missed its check: for six elements, differences between mean shifts were 0.32 V off, where 0.25 was allowed and predicting no change gives 0.44. That supports a large change's direction, and not its size. The other quantities are unchecked. No measured shift was compared for Mo. No measured shift was compared for Sn.", "limits": "There is no silicon channel, gate metal or fixed charge, and the layer was put at the interface by hand. The potentials have no explicit long-range electrostatics. PET-MAD's energies favour large dipoles more than r²SCAN's do, so it probably exaggerates differences between layers. The slab's free faces can set its gap. The melt's height is fixed by an assumed volume for each oxide, which the added thickness mostly repeats.", "note": "This is one small glass. Its step scatters from glass to glass by 0.6 to 1.2 V, depending on the layer, so only the mean of many is a prediction. A state's shares are as the DFT code divides it among the atoms, and another division would give other shares.", "zero_of_the_shifts": "The blank only adds HfO₂ to HfO₂, which should shift nothing, yet its vacuum step lies 0.26 ± 0.05 V from that of the stack with no layer, for an unknown cause. So the zero of these shifts is unsure by about that much, and those from the blank were mostly more negative than the measured ones. This layer's mean shift is negative from the blank and positive from the stack with no layer, so the calculation doesn't show which way it moves a threshold.", "threshold_shift_of_all_cells_V": {"mean": -0.128, "standard_error": 0.074, "cells": 120, "mean_from_the_stack_with_no_layer": 0.146}, "r2SCAN": {"vacuum_step_hafnia_less_silica_eV": -0.418, "slab_gap_eV": 1.441, "highest_filled_state_shares": {"O": 0.94, "Si": 0.0, "Hf": 0.06, "Mo": 0.0, "Sn": 0.0}, "lowest_empty_state_shares": {"O": 0.41, "Si": 0.02, "Hf": 0.03, "Mo": 0.46, "Sn": 0.08}, "threshold_shift_V": -0.036, "largest_force_left_eV_per_angstrom": 0.07, "dopants": {"Mo": {"effective_coordination_number": 4.22, "oxygen_bond_angstrom": 1.811, "share_of_its_oxygens_on_Si": 0.1, "share_of_its_oxygens_on_Hf": 0.7}, "Sn": {"effective_coordination_number": 4.54, "oxygen_bond_angstrom": 2.012, "share_of_its_oxygens_on_Si": 0.58, "share_of_its_oxygens_on_Hf": 0.54}}, "Si_O_Si_bridges": 37, "oxygens_on_one_Si": 23, "O_O_bonds": 0}, "structure_from_the_learned_potentials": {"cell_angstrom": [10.5, 10.5, 30.0], "elements": "O O Si Si Si O O O Si O O Si O O Si O Si O Si Si O O O O O Si O Si O O O O Si O Si Si O O Si O O O O Si O O O O O O Si O O Si O O O O O O Si O Si O Si Si O O O Si Si O O O O O O O Hf O O Hf O Hf O Hf Hf O Hf O Hf Hf O O Hf O O O Hf O O O O O O Hf O O Hf O O Hf O O Hf O Hf O Hf O Hf Hf Hf O Hf O Hf O O O Hf O O O O O O O O O Hf O O Hf Mo O O Mo O O O Sn O O O O O O O Sn O Sn O O O Sn Sn Sn O O", "tags": "11100011100110011011101000011110000000100010011110101111001111101011100022111121112122111221121122212221122111211111211112212211121212112211111211111111111111111111111111", "positions_angstrom": [[3.866, 0.492, 10.368], [8.946, 2.243, 11.594], [0.941, 4.385, 12.339], [5.177, 0.056, 6.907], [10.236, 8.836, 7.293], [8.065, 0.122, 8.606], [3.077, 6.496, 11.209], [2.243, 9.278, 9.6], [3.326, 1.687, 19.873], [1.141, 4.42, 7.687], [4.697, 5.555, 5.727], [3.449, 4.964, 10.91], [7.196, 6.234, 11.405], [2.021, 5.082, 5.322], [1.091, 3.98, 6.12], [1.445, 9.152, 17.629], [2.442, 9.619, 13.665], [6.965, 6.523, 6.87], [8.818, 9.644, 9.689], [5.69, 3.855, 9.441], [1.022, 6.395, 9.331], [5.476, 10.496, 8.47], [8.848, 6.461, 9.348], [4.266, 1.364, 6.508], [8.49, 2.088, 6.878], [3.159, 6.142, 5.852], [2.283, 10.496, 5.537], [5.287, 1.025, 9.736], [0.918, 5.614, 13.422], [1.339, 1.267, 10.488], [5.011, 4.565, 10.759], [9.384, 10.019, 6.497], [2.674, 8.983, 6.05], [4.204, 9.258, 6.628], [2.622, 1.268, 6.52], [8.585, 3.684, 6.534], [8.774, 4.814, 7.714], [2.877, 6.382, 7.44], [2.37, 0.42, 9.6], [6.706, 0.15, 6.301], [2.934, 7.616, 5.169], [1.292, 8.655, 6.882], [3.973, 5.286, 17.076], [8.154, 0.487, 7.028], [1.854, 2.555, 5.942], [7.683, 8.559, 10.086], [2.992, 4.566, 9.41], [5.309, 7.768, 10.084], [7.225, 3.498, 9.842], [9.471, 7.399, 7.1], [6.811, 5.236, 12.668], [7.084, 4.106, 5.943], [10.173, 7.399, 11.392], [7.434, 2.603, 11.213], [6.436, 1.277, 10.884], [0.905, 9.728, 12.741], [10.009, 3.853, 5.687], [5.543, 4.683, 8.09], [3.35, 8.692, 12.602], [10.448, 4.795, 11.097], [10.181, 6.22, 10.256], [3.431, 6.559, 14.728], [4.287, 10.03, 16.18], [2.164, 1.002, 8.08], [6.661, 7.739, 11.023], [2.068, 5.464, 8.503], [5.376, 5.8, 13.19], [4.931, 2.467, 9.118], [5.836, 0.058, 16.149], [8.352, 6.4, 7.733], [6.032, 5.204, 6.617], [10.206, 9.215, 8.874], [9.333, 3.4, 23.187], [1.828, 10.26, 22.568], [9.685, 2.016, 21.078], [7.009, 8.836, 17.82], [1.646, 3.569, 16.298], [10.354, 8.051, 20.102], [3.27, 8.66, 23.017], [6.954, 5.552, 17.241], [10.263, 5.237, 21.291], [1.878, 2.24, 14.65], [9.912, 8.744, 24.831], [5.879, 3.833, 22.003], [1.858, 1.665, 24.493], [3.039, 1.624, 22.83], [5.06, 7.638, 13.84], [5.005, 5.848, 21.957], [8.735, 1.539, 19.362], [4.087, 3.442, 22.983], [8.645, 1.481, 22.982], [8.665, 8.407, 19.287], [2.274, 6.827, 18.971], [6.769, 4.816, 23.727], [5.976, 0.087, 21.766], [2.608, 5.062, 20.966], [9.724, 7.094, 22.946], [7.171, 7.807, 24.758], [5.895, 6.68, 23.806], [4.287, 8.78, 17.267], [9.838, 10.235, 22.692], [1.463, 3.616, 22.693], [1.939, 8.712, 24.647], [6.681, 2.123, 22.588], [5.022, 9.26, 20.172], [0.584, 6.986, 24.407], [1.682, 6.876, 22.708], [7.529, 8.96, 20.93], [5.937, 7.516, 20.857], [0.688, 1.125, 15.749], [1.851, 5.091, 24.716], [3.31, 8.627, 19.191], [0.315, 1.922, 18.446], [4.742, 6.86, 19.16], [8.315, 6.078, 15.695], [1.127, 4.486, 19.072], [8.678, 5.304, 22.948], [9.307, 7.387, 17.402], [0.586, 3.467, 20.834], [3.404, 2.92, 18.851], [1.142, 6.721, 20.696], [2.982, 5.237, 23.007], [0.47, 3.448, 24.387], [6.24, 7.43, 15.473], [8.341, 8.603, 23.353], [9.854, 1.483, 24.675], [5.859, 7.266, 17.446], [7.357, 6.767, 19.454], [9.68, 7.48, 14.85], [7.338, 10.397, 23.351], [3.471, 4.958, 19.157], [9.874, 5.274, 24.728], [7.67, 1.655, 17.434], [5.355, 8.452, 22.569], [7.372, 6.915, 22.344], [3.27, 3.833, 14.583], [3.9, 6.827, 24.068], [4.266, 0.084, 23.254], [4.52, 1.473, 20.961], [8.886, 3.592, 18.841], [7.289, 4.77, 19.217], [8.981, 10.228, 18.4], [7.654, 4.493, 21.187], [0.646, 10.333, 24.281], [7.541, 10.476, 16.9], [2.765, 8.202, 21.058], [8.559, 10.211, 15.591], [2.844, 5.213, 15.673], [7.852, 5.51, 13.899], [9.404, 4.574, 16.195], [3.284, 0.768, 16.438], [0.49, 7.876, 16.428], [2.124, 2.035, 20.928], [2.492, 4.104, 11.889], [6.896, 3.628, 12.374], [9.238, 10.187, 11.118], [6.227, 8.416, 12.448], [0.653, 2.858, 13.068], [2.66, 0.729, 13.668], [0.323, 7.584, 13.207], [3.946, 9.341, 14.754], [10.475, 0.987, 11.837], [1.571, 8.48, 14.648], [5.45, 4.262, 19.809], [7.189, 1.011, 20.34], [0.082, 3.802, 17.528], [3.544, 8.316, 10.652], [1.532, 0.647, 17.479], [2.859, 0.293, 19.089], [1.349, 6.081, 16.37]]}, "structure_after_r2SCAN": {"cell_angstrom": [10.5, 10.5, 30.0], "elements": "O O Si Si Si O O O Si O O Si O O Si O Si O Si Si O O O O O Si O Si O O O O Si O Si Si O O Si O O O O Si O O O O O O Si O O Si O O O O O O Si O Si O Si Si O O O Si Si O O O O O O O Hf O O Hf O Hf O Hf Hf O Hf O Hf Hf O O Hf O O O Hf O O O O O O Hf O O Hf O O Hf O O Hf O Hf O Hf O Hf Hf Hf O Hf O Hf O O O Hf O O O O O O O O O Hf O O Hf Mo O O Mo O O O Sn O O O O O O O Sn O Sn O O O Sn Sn Sn O O", "tags": "11100011100110011011101000011110000000100010011110101111001111101011100022111121112122111221121122212221122111211111211112212211121212112211111211111111111111111111111111", "positions_angstrom": [[3.839, 0.482, 10.358], [8.869, 2.301, 11.671], [0.886, 4.495, 12.329], [5.177, 0.056, 6.907], [10.236, 8.836, 7.293], [8.065, 0.122, 8.606], [3.127, 6.567, 11.168], [2.168, 9.32, 9.608], [3.012, 2.237, 19.717], [1.141, 4.42, 7.687], [4.697, 5.555, 5.727], [3.435, 5.016, 10.925], [7.039, 6.292, 11.321], [2.021, 5.082, 5.322], [1.091, 3.98, 6.12], [1.245, 9.556, 17.509], [2.318, 9.779, 13.585], [6.965, 6.523, 6.87], [8.825, 9.663, 9.688], [5.654, 3.854, 9.442], [1.019, 6.424, 9.303], [5.476, 10.496, 8.47], [8.824, 6.488, 9.342], [4.266, 1.364, 6.508], [8.49, 2.088, 6.878], [3.159, 6.142, 5.852], [2.283, 10.496, 5.537], [5.261, 1.033, 9.735], [0.829, 5.722, 13.418], [1.306, 1.33, 10.48], [4.977, 4.558, 10.761], [9.384, 10.019, 6.497], [2.674, 8.983, 6.05], [4.204, 9.258, 6.628], [2.622, 1.268, 6.52], [8.585, 3.684, 6.534], [8.774, 4.814, 7.714], [2.877, 6.382, 7.44], [2.323, 0.453, 9.606], [6.706, 0.15, 6.301], [2.934, 7.616, 5.169], [1.292, 8.655, 6.882], [3.749, 5.681, 16.985], [8.154, 0.487, 7.028], [1.854, 2.555, 5.942], [7.679, 8.597, 10.108], [2.956, 4.57, 9.443], [5.26, 7.862, 9.897], [7.186, 3.509, 9.86], [9.471, 7.399, 7.1], [6.68, 5.346, 12.627], [7.084, 4.106, 5.943], [10.154, 7.468, 11.358], [7.368, 2.66, 11.26], [6.374, 1.325, 10.917], [0.761, 9.839, 12.722], [10.009, 3.853, 5.687], [5.543, 4.683, 8.09], [3.153, 8.772, 12.529], [10.418, 4.866, 11.069], [10.175, 6.285, 10.229], [3.185, 6.725, 14.562], [4.104, 10.421, 15.992], [2.164, 1.002, 8.08], [6.552, 7.799, 10.919], [2.068, 5.464, 8.503], [5.236, 5.893, 13.154], [4.897, 2.468, 9.105], [5.613, 0.53, 15.964], [8.352, 6.4, 7.733], [6.032, 5.204, 6.617], [10.206, 9.215, 8.874], [9.046, 4.014, 23.046], [1.54, 10.875, 22.427], [9.38, 2.579, 20.934], [6.806, 9.306, 17.6], [1.386, 3.847, 16.111], [10.075, 8.668, 19.964], [2.982, 9.275, 22.876], [6.721, 5.992, 17.16], [9.981, 5.861, 21.12], [1.875, 2.392, 14.578], [9.624, 9.358, 24.691], [5.598, 4.455, 21.895], [1.571, 2.28, 24.352], [2.752, 2.238, 22.689], [4.84, 7.747, 13.733], [4.702, 6.46, 21.828], [8.477, 2.05, 19.193], [3.8, 4.057, 22.842], [8.357, 2.096, 22.842], [8.372, 8.919, 19.141], [1.938, 7.352, 18.811], [6.481, 5.431, 23.587], [5.69, 0.678, 21.597], [2.305, 5.679, 20.833], [9.437, 7.708, 22.805], [6.883, 8.421, 24.617], [5.608, 7.295, 23.666], [4.086, 9.24, 17.133], [9.551, 10.85, 22.551], [1.175, 4.23, 22.553], [1.652, 9.326, 24.506], [6.39, 2.716, 22.377], [4.755, 9.807, 19.989], [0.297, 7.601, 24.266], [1.394, 7.49, 22.567], [7.253, 9.524, 20.76], [5.631, 8.091, 20.724], [0.501, 1.355, 15.533], [1.563, 5.706, 24.575], [3.032, 9.145, 19.026], [0.007, 2.344, 18.198], [4.423, 7.386, 19.03], [8.068, 6.462, 15.594], [0.903, 4.893, 18.925], [8.39, 5.918, 22.807], [9.115, 7.772, 17.328], [0.255, 4.054, 20.721], [3.174, 3.453, 18.694], [0.851, 7.344, 20.58], [2.694, 5.851, 22.867], [0.182, 4.063, 24.247], [6.006, 7.729, 15.363], [8.053, 9.218, 23.212], [9.566, 2.098, 24.534], [5.639, 7.722, 17.369], [7.011, 7.305, 19.282], [9.547, 7.745, 14.772], [7.05, 11.011, 23.21], [3.177, 5.485, 19.052], [9.587, 5.889, 24.587], [7.479, 2.154, 17.245], [5.067, 9.066, 22.429], [7.077, 7.524, 22.206], [3.261, 3.99, 14.669], [3.612, 7.442, 23.927], [3.978, 0.699, 23.114], [4.183, 1.991, 20.816], [8.656, 4.108, 18.752], [7.03, 5.266, 19.114], [8.72, 10.717, 18.246], [7.39, 5.104, 21.076], [0.358, 10.948, 24.14], [7.327, 10.973, 16.71], [2.489, 8.794, 20.896], [8.339, 10.679, 15.406], [2.649, 5.418, 15.594], [7.701, 5.776, 13.821], [9.12, 4.943, 16.084], [3.037, 1.135, 16.189], [0.35, 8.135, 16.404], [1.815, 2.637, 20.761], [2.462, 4.23, 11.944], [6.841, 3.728, 12.4], [9.223, 10.291, 11.078], [5.985, 8.486, 12.295], [0.597, 2.981, 13.016], [2.494, 0.894, 13.458], [0.261, 7.71, 13.183], [3.807, 9.613, 14.613], [10.436, 1.089, 11.842], [1.471, 8.665, 14.636], [5.183, 4.809, 19.727], [6.888, 1.57, 20.124], [-0.13, 4.252, 17.368], [3.531, 8.392, 10.596], [1.243, 1.04, 17.321], [2.566, 0.836, 18.916], [1.127, 6.299, 16.334]]}, "run_times": ["melt and quench of 2 cells with the learned potential PET-MAD, 64 runs (170 atoms): 3,435 to 5,877 s each on 4 vCPUs (AMD EPYC, Intel Xeon).", "r²SCAN relaxation, 128 runs (170 atoms): 149 to 1,060 s each on 16 vCPUs (AMD EPYC, Intel Xeon).", "HSE06 single point, 3 runs (170 atoms): 478 to 799 s each on 16 vCPUs (AMD EPYC, Intel Xeon)."]}